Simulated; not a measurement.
{"reaction": "GeMe3(OMe) → GeMe3 + OMe", "what": "Loss of OMe from methoxytrimethylgermane as a radical, in the gas", "ligands": {"Me": "methyl", "OMe": "methoxo"}, "about": "Each species is calculated as one uncharged molecule in vacuum, in its lowest form found, whatever its form in a real solid, liquid or vapour. Molecules are chosen to fill series, and some have never been made.", "series": ["Loss of OMe from MMe3(OMe) as a radical, in the gas", "Loss of X from GeMe3X as a radical, in the gas", "Loss of OMe from Ge(OMe)Z3 as a radical, in the gas", "Loss of OMe from Ge(OMe)ₙMe₄₋ₙ as a radical, in the gas"], "method": {"program": "The DFT code, in Gaussian basis sets, with all electrons and scalar relativity (X2C).", "structures": "Shapes, conformers and spins were searched with the learned potential OrbMol-v2. The lowest few of each spin were then relaxed in PBE0-D3(BJ), which also gave the harmonic vibrations. That used x2c-TZVPPall on C and H, and the energies' basis on other atoms.", "energies": "Single points on those structures, each with a search for lower electronic states, in x2c-TZVPPall (quadruple zeta from K on) with added diffuse functions, and with no counterpoise correction. Open shells are unrestricted, and so is a singlet where that lowers it. Each species has the spin that is lowest in ωB97M-V, which is the main method. ωB97M(2) is a double hybrid.", "CCSD(T)": "On restricted Hartree–Fock orbitals, in x2c-TZVPPall, plus MP2's change on going to x2c-QZVPPall with added diffuse functions. Hf to Hg instead have cc-pwCVTZ-PP and cc-pwCVQZ-PP, with core potentials. The valence is correlated, with any shells just under it, and the rest is frozen. It isn't extrapolated to a complete basis.", "thermal_terms": "An ideal gas at 1 bar, of rigid rotors with PBE0-D3(BJ)'s unscaled harmonic vibrations. The entropy of modes under about 100 cm⁻¹ is damped by Grimme's formula. Only one conformer counts, so entropies and free energies of floppy molecules are rough. All the methods share these terms, and the spin–orbit shift.", "charges_and_bond_orders": "Intrinsic charges and spin populations come from the DFT code's own form of intrinsic atomic orbitals, and bond orders are Wiberg–Mayer indices in similar orbitals.", "spin_orbit_coupling": "Only degenerate radicals' first-order lowering is counted, from their PBE0 orbitals, or for a free atom from the DFT code's built-in PBE atom."}, "check_against_measurements": "This reaction counts as unchecked, as the check had too few cases like it. On 36 measured main-group bond enthalpies (nearly all to H, halogens or alkyls, and none of them to Ga or In), ωB97M-V is off by a mean of 10 kJ/mol (3.1%), and passes the marks that were set beforehand.", "check_of_the_search": "Of 139 random reactions that were searched again, with 2.5 times the effort and other random starts, 0 of 263 species and 2 of 32 saddles came out over 4 kJ/mol lower. The largest fall in a barrier was 41 kJ/mol (13%). The reaction enthalpies moved by a mean of 0.1 kJ/mol (0.04%). That leaves out 1 whose repeat hadn't ended.", "products_less_reactants": {"enthalpy_at_298_K_kJ_per_mol": {"ωB97M-V": 384.8, "PBE0-D3(BJ)": 368.6, "r²SCAN-D4": 363.9, "ωB97M(2)": 396.7, "CCSD(T)": 399.1}, "agreement": "The 5 values agree on its sign. They span 35 kJ/mol, or 9% of ωB97M-V's.", "its_parts_kJ_per_mol": {"ωB97M-V electronic energy": 400.6, "spin–orbit shift": -0.8, "PBE0-D3(BJ) zero-point energy": -17.3, "heating to 298 K": 2.4}, "PBE0-D3(BJ)_entropy_at_298_K_J_per_mol_K": 165, "ωB97M-V_Gibbs_energy_at_1_bar_kJ_per_mol": {"298 K": 336, "500 K": 301, "700 K": 267}, "D3(BJ)_dispersion's_part_of_PBE0's_value_kJ_per_mol": 9.0}, "the_broken_bond_in_PBE0-D3(BJ)": {"ligand": "OMe", "distances_Å": {"Ge–O": 1.792}, "bond_order": 0.75, "relaxed_force_constant_N_per_m": 349, "ligand's_intrinsic_charge_e": -0.46, "ligand's_Bader_charge_e": -0.67, "electronic_energy_to_part_the_unrelaxed_fragments_kJ_per_mol": 391, "their_relaxation_afterwards_kJ_per_mol": {"the rest": -3, "the ligand": -5}}, "ceilings_on_the_rate": {"method": "A rough ceiling, as no path was searched: the equilibrium constant, times the rate at which the two products would rejoin if every collision of hard spheres 5 Å across did so, and at most kT/h. A barrier to rejoining, a change of spin or the need to line up makes the real rate lower, perhaps by powers of ten. It's the forward rate alone, in the high-pressure limit, so a small molecule at a reactor's pressure can be far slower, and a surface far faster. The rates aren't checked against measurements, and an error of 10 kJ/mol changes one 8-fold at 300 °C. The methods share their entropies, whose error can be tenfold too, and isn't in the spread.", "200 °C": {"log10_of_the_rate_per_s": {"ωB97M-V": -23.9, "PBE0-D3(BJ)": -22.1, "r²SCAN-D4": -21.6, "ωB97M(2)": -25.2, "CCSD(T)": -25.4}, "spread_across_methods_in_powers_of_ten": 3.9, "in_ωB97M-V": {"set_by": "the products' parting", "ΔH_kJ_per_mol": 384, "log10_of_the_prefactor_of_exp(−ΔH/RT)_per_s": 18.5}}, "300 °C": {"log10_of_the_rate_per_s": {"ωB97M-V": -16.4, "PBE0-D3(BJ)": -15.0, "r²SCAN-D4": -14.5, "ωB97M(2)": -17.5, "CCSD(T)": -17.8}, "spread_across_methods_in_powers_of_ten": 3.2, "in_ωB97M-V": {"set_by": "the products' parting", "ΔH_kJ_per_mol": 383, "log10_of_the_prefactor_of_exp(−ΔH/RT)_per_s": 18.5}}, "400 °C": {"log10_of_the_rate_per_s": {"ωB97M-V": -11.2, "PBE0-D3(BJ)": -10.0, "r²SCAN-D4": -9.6, "ωB97M(2)": -12.2, "CCSD(T)": -12.4}, "spread_across_methods_in_powers_of_ten": 2.7, "in_ωB97M-V": {"set_by": "the products' parting", "ΔH_kJ_per_mol": 382, "log10_of_the_prefactor_of_exp(−ΔH/RT)_per_s": 18.4}}}, "species": [{"species": "GeMe3(OMe)", "name": "methoxytrimethylgermane", "formula": "C4H12GeO", "spin": "singlet", "starts_relaxed": {"by the learned potential": 24, "by DFT, until clearly higher": 1}, "in_PBE0-D3(BJ)": {"bonds_to_the_centre": [{"ligand": "Me", "count": 1, "distances_Å": {"Ge–C": 1.935}, "bond_order": 0.91, "relaxed_force_constant_N_per_m": 272, "ligand's_intrinsic_charge_e": -0.24}, {"ligand": "Me", "count": 2, "distances_Å": {"Ge–C": 1.947}, "bond_order": 0.88, "relaxed_force_constant_N_per_m": 257, "ligand's_intrinsic_charge_e": -0.26}, {"ligand": "OMe", "count": 1, "distances_Å": {"Ge–O": 1.792}, "bond_order": 0.75, "relaxed_force_constant_N_per_m": 349, "ligand's_intrinsic_charge_e": -0.46}], "angles_degrees": {"C–Ge–C": [111, 113], "C–Ge–O": [103, 108]}, "centre's_charge_e": {"intrinsic": 1.22, "Bader": 1.82}, "dipole_moment_D": 1.57, "highest_filled_level_eV": -7.22, "orbital_gap_eV": 6.93, "zero_point_energy_kJ_per_mol": 397.9, "entropy_at_298_K_J_per_mol_K": 423, "strongest_harmonic_infrared_bands_[cm⁻¹,km/mol]": [[615, 104], [837, 149], [1130, 176], [2981, 76], [3029, 51]], "atoms_Å": "Ge 0.000 0.000 0.000; C 0.588 -0.250 1.826; H 0.008 -1.036 2.311; H 1.642 -0.530 1.842; H 0.465 0.675 2.388; C 0.283 -1.579 -1.102; H -0.303 -2.415 -0.717; H 1.337 -1.858 -1.093; H -0.022 -1.394 -2.132; C -1.842 0.617 -0.120; H -2.515 -0.126 0.309; H -2.129 0.779 -1.159; H -1.962 1.553 0.427; C 0.895 1.775 -1.906; O 1.073 1.306 -0.598; H 1.027 0.985 -2.657; H 1.643 2.547 -2.101; H -0.095 2.224 -2.058"}}, {"species": "GeMe3", "name": "trimethylgermanium", "formula": "C3H9Ge", "spin": "doublet", "⟨S²⟩_in_ωB97M-V": 0.751, "starts_relaxed": {"by the learned potential": 16, "by DFT, until clearly higher": 1}, "in_PBE0-D3(BJ)": {"bonds_to_the_centre": [{"ligand": "Me", "count": 3, "distances_Å": {"Ge–C": 1.962}, "bond_order": 0.94, "relaxed_force_constant_N_per_m": 238, "ligand's_intrinsic_charge_e": -0.24}], "angles_degrees": {"C–Ge–C": [110]}, "centre's_charge_e": {"intrinsic": 0.71, "Bader": 1.12}, "centre's_intrinsic_spin_population": 0.85, "dipole_moment_D": 0.63, "highest_filled_level_eV": -5.24, "orbital_gap_eV": 3.33, "zero_point_energy_kJ_per_mol": 285.1, "entropy_at_298_K_J_per_mol_K": 354, "strongest_harmonic_infrared_bands_[cm⁻¹,km/mol]": [[592, 64], [840, 120], [3043, 33], [3132, 24], [3158, 20]], "atoms_Å": "Ge 0.000 0.000 0.000; C 1.305 0.403 -1.408; H 0.815 0.469 -2.379; H 1.784 1.363 -1.193; H 2.074 -0.368 -1.454; C -1.364 1.409 0.058; H -0.885 2.368 0.274; H -2.096 1.201 0.838; H -1.881 1.484 -0.898; C 0.912 -0.106 1.733; H 1.391 0.853 1.950; H 1.676 -0.882 1.718; H 0.201 -0.328 2.529"}}, {"species": "OMe", "name": "methoxyl radical", "formula": "CH3O", "smiles": "C[O]", "spin": "doublet", "⟨S²⟩_in_ωB97M-V": 0.754}], "run_times": ["search over shapes, conformers and spins, with the learned potential OrbMol-v2, 3 runs (5 to 18 atoms): 16 to 72 s each on 4 vCPUs (AMD EPYC).", "PBE0-D3(BJ) relaxations and vibrations, in the DFT code (18 atoms): 110 s on 8 vCPUs (AMD EPYC).", "single points in four functionals, with PBE0's charges and bond orders, in the DFT code (18 atoms): 77 s on 8 vCPUs (AMD EPYC).", "PBE0-D3(BJ) relaxations and vibrations, in the DFT code, 2 runs (5 to 13 atoms): 26 to 67 s each on 4 vCPUs (AMD EPYC).", "single points in four functionals, with PBE0's charges and bond orders, in the DFT code, 2 runs (5 to 13 atoms): 17 to 63 s each on 4 vCPUs (AMD EPYC).", "CCSD(T) in a triple-zeta basis, and MP2 in a quadruple-zeta one, in the DFT code, 2 runs (13 to 18 atoms): 96 to 230 s each on 16 vCPUs (AMD EPYC).", "CCSD(T) in a triple-zeta basis, and MP2 in a quadruple-zeta one, in the DFT code (5 atoms): 16 s on 4 vCPUs (AMD EPYC).", "PBE0-D3(BJ) single points of the two unrelaxed fragments, in the DFT code (13 atoms): 7 s on 4 vCPUs (AMD EPYC)."]}